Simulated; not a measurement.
{"formula": "BaCa3Ni", "space_group": "Pm-3m", "property": "relaxed structure and formation energy", "method": {"name": "r²SCAN", "program": "dft", "known_error": "On magnetic metals in our tests, it missed measured formation enthalpies by 0.08 eV per atom and volumes by 2% on average. Its competing phases and elements may have used any of our builds. Put on one zero, their energies agreed within 0.13 meV per atom in nine of ten, but about one magnetic run in fifty ended in another state."}, "notes": ["A learned potential took the relaxation's first steps, and DFT finished it. No distortion of lower symmetry was looked for, except any that an order of spins or orbitals brings, so the crystal may be unstable against one.", "The hull is built from a list of measured and predicted phases of these elements, in the same method. Most of those were relaxed by a learned potential and then loosely by DFT, which in a few left the potential's cell as it was.", "In our tests the cohesive energies of 22 transition metals missed by 0.4 eV per atom on average, and a compound carries its elements' errors in proportion.", "The states at the Fermi level are averaged over about 0.1 eV.", "r²SCAN can give a metal moments that are too large, or that the real one lacks, and can choose the wrong order."], "values": {"formation_energy_eV_per_atom": -0.012, "energy_above_hull_meV_per_atom": 40, "cohesive_energy_eV_per_atom": 2.6, "band_gap_eV": 0.0, "states_at_fermi_level_per_eV_per_atom": 0.59, "unenhanced_sommerfeld_coefficient_mJ_per_K2_per_mol_of_atoms": 1.38, "density_g_per_cm3": 2.81, "volume_Å3_per_atom": 37.43, "magnetic_order": "ferromagnetic", "kind_of_order_is_decided_in_this_method": true, "net_moment_μB_per_formula_unit": 0.42, "dimensions_of_bonding": 3, "is_polar": false, "nearest_neighbours_Å": {"Ca–Ni": 2.86, "Ba–Ca": 4.04}, "neighbours": {"Ba": "12 Ca at 4.04 Å [cuboctahedron]", "Ca": "2 Ni at 2.86 Å (180° apart), 4 Ba at 4.04 Å and 8 Ca at 4.04 Å", "Ni": "6 Ca at 2.86 Å [octahedron]"}, "lowest_mixture_of_other_formulas": [{"formula": "Ca3Ni2", "space_group": "C2/m", "share_of_atoms": 0.5, "formation_energy_eV_per_atom": -0.102, "structure_is_from": "our own calculations"}, {"formula": "Ca", "share_of_atoms": 0.3}, {"formula": "Ba", "share_of_atoms": 0.2}], "energy_above_that_mixture_meV_per_atom": 40}, "structure": {"cell": {"a": 5.72}, "sites": [["Ba", "1a", 0, 0, 0], ["Ca", "3c", 0, 0.5, 0.5], ["Ni", "1b", 0.5, 0.5, 0.5]], "relaxed_in": "r²SCAN", "before_relaxation": {"source": "a calculated one from the Alexandria database", "space_group": "Pm-3m", "cell": {"a": 5.712}, "sites": [["Ba", "1a", 0, 0, 0], ["Ca", "3c", 0, 0.5, 0.5], ["Ni", "1b", 0.5, 0.5, 0.5]]}}, "notes_on_the_results": {"notes": ["The formation energy is relative to bcc Ba, fcc Ca and ferromagnetic fcc Ni.", "Another structure of this formula, one from Alexandria in space group Pmn2_1, lies 10 meV per atom above the crystal."]}, "run_times": {"relaxation_and_ground_state": ["The learned potential PET-OMat, first guess at the structure, which DFT may not use (5 atoms): 9 s on 4 vCPUs (AMD EPYC).", "r²SCAN single point, 6 runs: from 6 s (5 atoms, 256 k-points, light settings) to 36 s (10 atoms, 128 k-points, spin-polarised, light settings) on 4 vCPUs (AMD EPYC), summing to 97 s.", "r²SCAN single point (20 atoms, 64 k-points, spin-polarised, light settings): 21 s on 16 vCPUs (AMD EPYC).", "r²SCAN relaxation, 2 runs (5 atoms, 4 steps): 11 s (500 k-points) and 19 s (256 k-points, spin-polarised) on 4 vCPUs (AMD EPYC).", "r²SCAN relaxation (5 atoms, 500 k-points, spin-polarised, 3 steps): 10 s on 16 vCPUs (AMD EPYC).", "r²SCAN single point with band energies (5 atoms, 500 k-points, bands at 55 k-points, spin-polarised): 22 s on 4 vCPUs (AMD EPYC).", "Together these used 19 vCPU-minutes."]}}